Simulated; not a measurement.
{"formula": "BaCaZnP2", "space_group": "Cmc2_1", "property": "lattice thermal conductivity", "of": {"temperature_K": 600}, "method": {"name": "the phonons' Boltzmann equation with three-phonon, four-phonon and isotope scattering, and wave-like tunnelling between branches, on forces from r²SCAN+rVV10", "program": "The DFT code, phono3py 4.13 and FourPhonon 1.3, with our own scripts for the force constants", "known_error": "In our test of r²SCAN near 300 K on 44 crystals that are bonded in three dimensions, it lay typically 13% above single crystals' measured values and 50% above polycrystals', and one in ten was off by a factor of 2."}, "notes": ["The crystal is taken as perfectly ordered, and any mixing of its elements on one kind of site, as in a solid solution, would usually lower the conductivity, and greatly if their masses differ widely.", "The conductivity is a mean over directions, for the perfect lattice as it is at 0 K, whether or not that survives to this temperature.", "The force constants were fitted to the forces in 142 randomly displaced supercells, with Born charges found by perturbation theory with r²SCAN.", "The strongest bonds set the cubic forces' share, which says little of a loosely held atom.", "The carriers' medians are weighted by the heat that each mode carries, and that of the free path needn't be the product of the other two. These medians follow whichever modes still carry the heat, so more scattering can raise them.", "The carriers' speed along a direction is only its part that way, and the figures that name no direction are of the mean.", "Branches are counted from the lowest at each wavevector.", "The phonons' mesh has 918 wavevectors, and a listed mode's share of the heat is that of all its equivalent wavevectors together. The modes nearest Γ also stand for the longer waves that the mesh misses, so their shares, and those of the lowest frequencies, depend on the mesh.", "Tunnelling between branches is in the conductivity, and is left out of the shares of the heat and of the medians.", "Wavevectors q are in the reciprocal axes of the conventional cell."], "caution": "The crystal's structure or ground state is in some doubt; see the notes after the results.", "structure": {"cell": {"a": 4.092, "b": 16.734, "c": 7.714}, "sites": [["Ba", "4a", 0, 0.0346, 0], ["Ca", "4a", 0, 0.2097, 0.3336], ["Zn", "4a", 0, 0.3695, 0.094], ["P", "4a", 0, 0.174, 0.717], ["P", "4a", 0, 0.4152, 0.8068]], "relaxed_in": "r²SCAN+rVV10", "starting_structure": "a calculated one from the Open Quantum Materials Database"}, "values": {"conductivity_W_per_m_K": 1.3, "conductivity_by_axis_W_per_m_K": {"a": 2.1, "b": 0.83, "c": 1.1}, "isotopically_pure_conductivity_W_per_m_K": 1.3, "conductivity_in_100_nm_grains_W_per_m_K": 1.1, "conductivity_by_axis_within_one_100_nm_grain_W_per_m_K": {"a": 1.8, "b": 0.63, "c": 0.86}, "frequency_below_which_heat_is_carried_in_100_nm_grains_cm-1": {"50%": 51, "90%": 138}, "percent_of_heat_by_the_lowest_three_branches_in_100_nm_grains": 60, "lattice_thermal_diffusivity_mm2_per_s": 0.87, "isochoric_heat_capacity_MJ_per_m3_K": 1.54, "heat_carriers": {"median_free_path_nm": 15, "median_speed_km_per_s": 2.0, "median_lifetime_ps": 6.8, "percent_of_heat_capacity_that_carries_half_the_heat": 0.93}, "heat_carriers_along_the_best_direction": {"median_speed_km_per_s": 1.5, "median_lifetime_ps": 3.8, "percent_of_heat_capacity_that_carries_half_the_heat": 1.7}, "heat_carriers_along_the_worst_direction": {"median_speed_km_per_s": 1.8, "median_lifetime_ps": 12, "percent_of_heat_capacity_that_carries_half_the_heat": 0.16}, "frequency_below_which_heat_is_carried_cm-1": {"50%": 42, "90%": 122}, "percent_of_heat_by_frequency_cm-1": {"0 to 20": 11, "20 to 40": 37, "40 to 60": 18, "60 to 80": 11, "80 to 100": 7, "100 to 120": 5, "120 to 140": 3, "140 to 160": 2, "160 to 180": 2, "over 180": 4}, "percent_of_heat_by_branch": {"1": 21, "2": 22, "3": 25, "4": 4, "5": 4, "6": 4, "7 to 30": 20}, "modes_that_carry_the_most_heat": [{"branch": 3, "at": "q = (1/17, 0, 0)", "equivalent_wavevectors": 2, "frequency_cm-1": 26, "speed_km_per_s": 5.3, "lifetime_ps": 30, "percent_of_heat": 3.8}, {"branch": 3, "at": "q = (0, 0, 1/9)", "equivalent_wavevectors": 2, "frequency_cm-1": 20, "speed_km_per_s": 4.1, "lifetime_ps": 32, "percent_of_heat": 2.5}, {"branch": 3, "at": "q = (0, 1/3, 1/9)", "equivalent_wavevectors": 4, "frequency_cm-1": 36, "speed_km_per_s": 4.1, "lifetime_ps": 13, "percent_of_heat": 2.3}, {"branch": 3, "at": "q = (1/17, 0, 1/9)", "equivalent_wavevectors": 4, "frequency_cm-1": 32, "speed_km_per_s": 4.8, "lifetime_ps": 12, "percent_of_heat": 2.2}, {"branch": 2, "at": "q = (1/17, 0, 1/9)", "equivalent_wavevectors": 4, "frequency_cm-1": 19, "speed_km_per_s": 2.8, "lifetime_ps": 34, "percent_of_heat": 2.1}, {"branch": 3, "at": "q = (0, 1/3, 0)", "equivalent_wavevectors": 2, "frequency_cm-1": 27, "speed_km_per_s": 3.9, "lifetime_ps": 19, "percent_of_heat": 1.9}, {"branch": 2, "at": "q = (1/17, 1/3, 0)", "equivalent_wavevectors": 4, "frequency_cm-1": 22, "speed_km_per_s": 2.5, "lifetime_ps": 27, "percent_of_heat": 1.8}, {"branch": 3, "at": "q = (1/17, 1/3, 1/9)", "equivalent_wavevectors": 8, "frequency_cm-1": 42, "speed_km_per_s": 3.9, "lifetime_ps": 6.8, "percent_of_heat": 1.8}], "heat_capacity_weighted_anharmonic_linewidth_percent_of_frequency": 4.0, "cubic_forces_at_classical_thermal_displacements_percent_of_harmonic": 28, "four_phonon_percent_of_heat_carrying_phonons_scattering": 8, "tunnelling_percent_of_conductivity": 11}, "ground_state": {"method": "r²SCAN+rVV10", "program": "dft", "energy_above_hull_meV_per_atom": 91, "magnetic_order": "none"}, "notes_on_the_results": {"notes": ["The conductivity would be 8% higher without four-phonon scattering, and 2% lower in the relaxation-time approximation.", "Our own correction for the longest sound waves, which phono3py's mesh samples poorly, gives 11% of the conductivity.", "The grains' walls are taken to scatter every phonon. The conductivity in grains includes 0.15 W/(m K) of tunnelling, which was calculated again with the walls' scattering added to the modes' widths. The values by axis within one grain include tunnelling.", "Tunnelling isn't calculated again for the mean values without four-phonon scattering and with one isotope of each element, but is held at 0.14 W/(m K).", "By the fitted force constants, the lowest optical mode at Γ is 64 cm⁻¹, moving the atoms mostly along b, with 69% of its kinetic energy on Ba, 14% on P and 13% on Zn; and the lowest mode of the waves that double the cell, at q = (0, 0, 1/2), is 42 cm⁻¹, moving the atoms mostly along b, with 55% of its kinetic energy on Ba, 20% on Zn, 15% on P and 10% on Ca. A mode can be low because its atoms are heavy, so these shares needn't show which atom is held most loosely.", "A separate calculation of its harmonic spectrum, by frozen waves, found no imaginary mode at its own wavevectors.", "The remaining notes are on the crystal's structure and ground state.", "The crystal lies 91 meV per atom above another structure of this formula, one from OQMD in space group Cmc2_1 too but with its atoms arranged differently.", "In r²SCAN+rVV10, a gap as narrow as this crystal's is often half the real one, or less."]}, "run_times": {"this_property": ["Drawing of randomly displaced supercells: 1 s on 4 vCPUs (Intel Xeon).", "r²SCAN+rVV10 single point, 146 runs: from 10 s (30 atoms, 3×3×3 k-mesh) to 78 s (50 atoms, 24 k-points) on 16 vCPUs, summing to 50 min.", "r²SCAN DFPT permittivity and Born charges with their ground state (10 atoms, 80 k-points, 640-point k-mesh for the density and further k-points of its own for the field's response): 79 s on 16 vCPUs (AMD EPYC).", "phono3py and FourPhonon, phonon Boltzmann transport with three-phonon scattering and randomly sampled four-phonon processes, after a fit of force constants to given forces (10 atoms, 918 three-phonon q-points): 4.0 min on 16 vCPUs (Intel Xeon).", "Together these used 15 vCPU-hours."]}}